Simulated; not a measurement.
{"formula": "FeNi3", "space_group": "Pm-3m", "property": "phonon-limited electrical resistivity", "method": {"name": "Harmonic phonons and their coupling to each spin's electrons by linear response in PBEsol, without spin–orbit coupling, and then the Boltzmann equation with the spins held in the ground state's order, whose result our own script scales to the converged plasma energies", "program": "dft", "known_error": "It leaves out magnons and disorder of the spins, and in our tests it gave 0.24 to 0.79 times the measured resistivities of seven magnets that are ordered at 300 K, and Fe's current a polarisation of 21%, against 77% measured in a film (arXiv:2412.20531)."}, "notes": ["The mesh of phonons stands for a supercell 12 Å wide.", "The current is shared between the spins by Ziman's formula, as if only phonons scattered, and no collision flipped a spin.", "Magnons and disorder of the spins are left out. They add to the resistivity and mix the two spins' currents, the more so the nearer the ordering temperature is, which isn't calculated here.", "A magnet's phonons are interpolated plainly, with no correction from the mesh for the Fermi surface, which can put λ a fifth or more off.", "These numbers are for spins that are held in order, which can itself make directions differ. If the real crystal orders only below 300 K, or not at all, then at 300 K its current isn't polarised, and any disordered moments may scatter more than the phonons do.", "It's in PBEsol since the DFT code's linear response in r²SCAN doesn't take magnets.", "The remaining notes are on the crystal's structure and ground state.", "r²SCAN can give a metal moments that are too large, or that the real one lacks, and can choose the wrong order."], "caution": "Some of these results are doubtful; see the notes after them.", "values": {"resistivity_300K_microohm_cm": 2.0, "current_weighted_mean_free_path_300K_nm": 66, "currents_spin_polarisation_towards_the_majority_percent": 92, "carriers_by_spin": {"majority": {"plasma_energy_eV": 5.4, "states_at_fermi_level_per_eV_per_atom": 0.16, "electron_phonon_coupling_lambda": 0.064, "transport_electron_phonon_coupling": 0.062}, "minority": {"plasma_energy_eV": 2.5, "states_at_fermi_level_per_eV_per_atom": 0.66, "electron_phonon_coupling_lambda": 0.24, "transport_electron_phonon_coupling": 0.3}}}, "structure": {"cell": {"a": 3.514}, "sites": [["Fe", "1a", 0, 0, 0], ["Ni", "3c", 0, 0.5, 0.5]], "relaxed_in": "r²SCAN", "starting_structure": "a measured one from the Crystallography Open Database"}, "ground_state": {"method": "r²SCAN", "program": "dft", "energy_above_hull_meV_per_atom": 0, "magnetic_order": "ferromagnetic"}, "notes_on_the_results": {"notes": ["The values aren't for the structure given, but for the one to which it relaxes again in PBEsol, where its volume is 2.2% smaller. The moments within its atoms' spheres are 13% smaller than the ground state's, and its net moment is 4.74 μB per formula unit, against the ground state's 5.31.", "Any mean free path isn't scaled to the converged plasma energies, and its convergence wasn't checked. With an eighth of the points on the mesh for the Fermi surface, the resistivity differs by 4%. For any spin that carries much of the current, the full mesh's density of states is within 3% of the converged one. The phonons' own mesh wasn't refined."]}, "run_times": {"this_property": ["PBEsol single point (4 atoms, 256 k-points, spin-polarised): 4 s on 4 vCPUs (Intel Xeon).", "PBEsol relaxation, 2 runs (4 atoms, spin-polarised): 7 s (864 k-points, 5 steps) and 15 s (5,324 k-points, 2 steps) on 4 vCPUs (AMD EPYC).", "PBEsol DFPT electron–phonon coupling with its ground state and Boltzmann resistivity (4 atoms, 864 k-points, 32-point q-mesh, 16,384-point fine k- and q-mesh, spin-polarised): 4.3 min on 16 vCPUs (AMD EPYC).", "Together these used 70 vCPU-minutes."]}}